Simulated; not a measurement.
{"formula": "BiCuTe2", "space_group": "P2/m", "property": "Bader charges", "method": {"name": "r²SCAN+rVV10, with Bader's analysis of the density", "program": "our DFT code", "known_error": "In our tests on over 100 crystals, our DFT code's and VASP's mean charges of an element differed by 0.01 e in the median, and by about 0.3 e at most, in perchlorates, where our DFT code's match a calculation with all the electrons."}, "notes": ["A Bader charge is not an oxidation state: in a salt it's usually smaller, and in an alloy it also counts how the atoms share the space.", "Our own script averages the atoms' charges, and gives any maximum of the density on a bond between two like atoms of a non-metal or metalloid to those atoms.", "The values leave out spin–orbit coupling.", "The remaining notes are on the crystal's structure and ground state.", "r²SCAN+rVV10 puts Cu's and Ag's filled d levels too high, so such a compound's gap is typically 0.6 to 1.1 eV too narrow, and can close.", "With spin–orbit coupling a gap in r²SCAN+rVV10 is usually too narrow, so it needn't be nearer the real one than the gap without."], "caution": "The crystal's structure or ground state is in some doubt; see the notes after the results.", "values": {"mean_charges_e": {"Bi": 0.8, "Cu": 0.23, "Te": -0.52}, "mean_basin_volumes_Å3": {"Bi": 26.2, "Cu": 16.0, "Te": 37.7}}, "structure": {"cell": {"a": 7.117, "b": 4.362, "c": 7.588, "beta": 92.96}, "sites": [["Bi", "1a", 0, 0, 0], ["Bi", "1f", 0, 0.5, 0.5], ["Cu", "2m", 0.3842, 0, 0.3583], ["Te", "2m", 0.2584, 0, 0.6783], ["Te", "2n", 0.2682, 0.5, 0.183]], "relaxed_in": "r²SCAN+rVV10", "starting_structure": "a calculated one from the Alexandria database"}, "ground_state": {"method": "r²SCAN+rVV10", "program": "our DFT code", "energy_above_hull_meV_per_atom": 77, "magnetic_order": "none"}, "notes_on_the_results": {"notes": ["The remaining notes are on the crystal's structure and ground state.", "Another structure of this formula, one built by analogy with a form of BiCuS₂, in space group Pnma, lies 27 meV per atom below the crystal.", "Spin–orbit coupling takes the ground state's density of states at the Fermi level from 0.00 to 0.02 per eV per atom."]}, "run_times": {"this_property": ["Our DFT code, r²SCAN+rVV10 single point with Bader charges (8 atoms, 168 k-points): 69 s on 4 vCPUs (Intel Xeon)."]}}